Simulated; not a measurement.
{"formula": "La2ScZrSb4", "space_group": "P2/m", "property": "orbital make-up of the electronic states", "method": {"name": "r²SCAN+rVV10, with Löwdin's projections of the states", "program": "our DFT code", "known_error": "In our tests on 61 crystals, our DFT code and VASP agreed within 0.05 eV on a centre and 1 point on a share nine times in ten, but another choice of orbitals often changes a share by 10 to 60% of itself, and typically moves a centre by 0.1 eV, or by 0.3 for an early metal's d and 0.7 for a metal's p."}, "notes": ["Our DFT code projects the states on free atoms' orbitals, made orthogonal by Löwdin's method, and our own script averages over energy, so counts and shares are approximate.", "A shell's centre is the mean energy of the middle 80% of its filled states, over all its element's atoms, and its marks are the means around their 10% and 90% points. Its count includes its share of the bonds, so a formally empty shell has one too.", "Energies are from the Fermi level, and states are counted down to −12 eV, or −17 for La 5d, Sc 3d, Zr 4d, Sb 5s and Sb 5p. A shell may have gaps between its marks, so its centre is a mean and needn't be a level. Weight in a distant band can pull a mark far out, and the centre too.", "Densities of states are of both spins, and are converged to about 5%, except beside narrow peaks and in dips. Those at the Fermi level are averaged over about 0.1 eV, so beside a steep edge they take in its tail.", "The rest of the states lies in shells that aren't named, such as most elements' outer s, or in no orbital, as between the atoms. Most metals' empty p shells aren't projected on, so their neighbours' counts and shares take in part of that weight.", "The d shells of La and Sc are wide enough to take in part of the neighbours' states, so their weight in the filled states and at the Fermi level can be too high.", "The f shell of La is empty in the free atom, so its count is mixed in from other states, and its weight in the filled states and at the Fermi level depends much on the projection.", "These states are calculated without spin–orbit coupling, which would split Sb 5p."], "values": {"filled_shells": {"La 5d": {"electrons_per_atom": 2.1, "centre_eV": null, "lower_mark_eV": null, "upper_mark_eV": -0.9}, "La 4f": {"electrons_per_atom": 0.2, "centre_eV": -1.74, "lower_mark_eV": -4.6, "upper_mark_eV": -0.3}, "Sc 3d": {"electrons_per_atom": 1.8, "centre_eV": -2.24, "lower_mark_eV": null, "upper_mark_eV": -1.0}, "Zr 4d": {"electrons_per_atom": 2.9, "centre_eV": -2.58, "lower_mark_eV": null, "upper_mark_eV": -0.8}, "Sb 5s": {"electrons_per_atom": 1.5, "centre_eV": -9.4, "lower_mark_eV": -10.0, "upper_mark_eV": -8.5}, "Sb 5p": {"electrons_per_atom": 3.8, "centre_eV": -2.64, "lower_mark_eV": -4.0, "upper_mark_eV": -1.4}}, "states_at_the_fermi_level_per_eV_per_atom": 0.31, "mean_states_per_eV_per_atom_in_ranges_from_the_fermi_level": {"−1.5 to 0 eV": 0.29, "−0.3 to 0 eV": 0.25, "0 to 0.3 eV": 0.45, "0 to 1.5 eV": 0.82}, "shares_at_the_fermi_level_percent": {"Zr 4d": 33, "La 5d": 28, "Sb 5p": 15, "Sc 3d": 13, "La 4f": 6, "the rest": 5}, "states_at_the_fermi_level_per_eV_per_atom_of_its_element": {"La 5d": 0.35, "La 4f": 0.077, "Sc 3d": 0.31, "Zr 4d": 0.82, "Sb 5s": 0.003, "Sb 5p": 0.091}}, "structure": {"cell": {"a": 7.553, "b": 4.35, "c": 7.577, "beta": 109.39}, "sites": [["La", "1a", 0, 0, 0], ["La", "1e", 0.5, 0.5, 0], ["Sc", "1f", 0, 0.5, 0.5], ["Zr", "1g", 0.5, 0, 0.5], ["Sb", "2m", 0.2408, 0, 0.7206], ["Sb", "2n", 0.2599, 0.5, 0.279]], "relaxed_in": "r²SCAN+rVV10", "starting_structure": "a calculated one from the Alexandria database"}, "ground_state": {"method": "r²SCAN+rVV10", "program": "our DFT code", "energy_above_hull_meV_per_atom": 34, "magnetic_order": "none"}, "notes_on_the_results": {"notes": ["Part of La 5d lies far down, among the s bands, which pull its lower mark down to −7.9 eV, and can pull its centre too, which comes out at −2.76 eV, so neither is given as a value.", "Part of Sc 3d lies far down, among the s bands, which pull its lower mark down to −6.0 eV, so that isn't given as a value.", "Part of Zr 4d lies far down, among the s bands, which pull its lower mark down to −6.3 eV, so that isn't given as a value.", "Within 1.5 eV of the Fermi level the density of states, per eV and atom and averaged over about 0.1 eV, is highest (2.14) at the upper end of that range. Within 1.5 eV of the Fermi level it is lowest (0.13) at −0.65 eV."]}, "run_times": {"this_property": ["Our DFT code, r²SCAN+rVV10 single point with density of states (8 atoms, 200 k-points, 1,215-point k-mesh for the density of states): 41 s on 16 vCPUs (AMD EPYC)."]}}